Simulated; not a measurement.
{"formula": "PbUO2(SeO3)2", "space_group": "Pmc2_1", "property": "point defect", "of": {"defect": "Tl on Pb's site", "site": ["Pb", "2b", 0.5, 0.4377, 0.2003]}, "method": {"name": "HSE06 supercell at one k-point, with the atoms held where r²SCAN left them after a search in PBEsol, and corrected for its size", "program": "VASP 6.6.1, with our DFT code for the band gap and the permittivities, and pydefect 0.10.1 for the correction"}, "notes": ["Only the nearest neighbours are listed, so longer bonds may be left out.", "In such a compound of Pb, HSE06's gap may be too wide as well as too narrow, and the levels' depths err with it.", "The remaining notes are on the crystal's structure and ground state.", "Where empty 5f levels set the gap, that in r²SCAN can be far narrower than a hybrid functional's, and we haven't tested it against measurement.", "With spin–orbit coupling a gap in r²SCAN is usually too narrow, so it needn't be nearer the real one than the gap without."], "caution": "The crystal's structure or ground state is in some doubt; see the notes after the results.", "structure": {"cell": {"a": 11.955, "b": 5.922, "c": 11.464}, "sites": [["Pb", "2a", 0, 0.0082, 0], ["Pb", "2b", 0.5, 0.4377, 0.2003], ["U", "4c", 0.2481, 0.5039, 0.4454], ["Se", "2a", 0, 0.3531, 0.2516], ["Se", "2b", 0.5, 0.1043, 0.9326], ["Se", "4c", 0.2677, 0.1391, 0.669], ["O", "2a", 0, 0.0893, 0.1995], ["O", "2b", 0.5, 0.1993, 0.7948], ["O", "4c", 0.1073, 0.3318, 0.3503], ["O", "4c", 0.1529, 0.3249, 0.0313], ["O", "4c", 0.1652, 0.1975, 0.5692], ["O", "4c", 0.2197, 0.2508, 0.7951], ["O", "4c", 0.3463, 0.3406, 0.3589], ["O", "4c", 0.3518, 0.3509, 0.6135], ["O", "4c", 0.3902, 0.245, 0.9969]], "relaxed_in": "r²SCAN", "starting_structure": "a measured one from the Crystallography Open Database"}, "values": {"host_band_gap_eV": 3.55, "stable_charges": [1, -1], "further_charges_may_be_stable": true, "transition_levels": [{"charges": "+1/-1", "above_valence_band_eV": 1.32, "below_conduction_band_eV": 2.22}]}, "ground_state": {"method": "r²SCAN", "program": "our DFT code", "energy_above_hull_meV_per_atom": 0, "magnetic_order": "none"}, "notes_on_the_results": {"notes": ["Charges from +1 to −1 were calculated, in a supercell of 96 atoms whose images lie 11.8 Å apart. There, at one mean-value k-point, away from Γ, VASP relaxed ten defect structures with PBEsol, and then, with r²SCAN, the best at each charge that the defect held. A relaxation stops, often at its first step in the second functional, once it is predicted to gain under 4 meV more in the first or 8 meV in the second, and that gain is counted. One that runs out of steps may have up to 50 meV left. The size correction (after Kumagai and Oba) uses a static permittivity of 8.1 to 18.6 by axis. Of two sites it is on the one that is lowest at a charge of −1, by 0.01 eV in PBEsol. Its other charges were started only there, and on another site its levels may differ.", "VASP then ran HSE06 on three of the defect's structures and on the perfect cell, with the atoms held. Those are the states that were stable in r²SCAN or might become so, and the hybrid hasn't tested any other charge. The valence-band top is the perfect cell's highest level, moved by r²SCAN's step from its k-point to the true top, and the gap of 3.5 eV is HSE06's by our DFT code. These values leave out spin–orbit coupling, which narrows the ground state's gap by 0.19 eV.", "As the Fermi level rises through the gap, the defect's charge goes from +1 to −1. (+1/−1) lies 1.32 eV above the valence-band top and 2.22 eV below the conduction-band bottom. It takes more than one electron at once, but there the charge 0 lies 0.03 eV higher, so near that a negative U isn't shown.", "Counting from the valence-band top, the study from r²SCAN's energies, in the same gap, has (+1/−1) at 1.39 eV.", "At a charge of −1, it has 7 O at 2.60 to 2.99 Å, where Pb had 7 O at 2.39 to 2.91 Å, and lies 0.3 Å off the site. At a charge of +1, it has 7 O at 2.24 to 2.67 Å, where Pb had 7 O at 2.39 to 2.91 Å, and lies 0.4 Å off the site.", "Spin–orbit coupling is left out, and could move a level in the 6p shell of Tl by half an eV or more, though hardly one in its 6s shell. Much of the conduction-band bottom lies on U, whose 5f levels r²SCAN misplaces, so the defect's levels are less sure than usual.", "The remaining notes are on the crystal's structure and ground state.", "The ground state's band edges weren't searched for again with spin–orbit coupling, so its gap with that may be too wide."], "on_the_method": {"known_error": "Only two deep acceptors' levels were checked, which were 0.06 and 0.13 eV deeper than measured."}}, "run_times": {"this_property": ["Our DFT code, r²SCAN single point (48 atoms, 12 k-points): 48 s on 4 vCPUs (AMD EPYC).", "Our DFT code, HSE06 single point (48 atoms, 8 k-points): 4.3 min on 32 vCPUs (AMD EPYC).", "Our DFT code, r²SCAN single point with band energies (48 atoms, 45 k-points, bands at 4 k-points): 28 s on 16 vCPUs (AMD EPYC).", "Our DFT code, r²SCAN DFPT Γ-point phonons, permittivity and Born charges with their ground state (48 atoms, 24 k-points, 96-point k-mesh for the field's response in a reduced basis): 5.6 h on 16 vCPUs (AMD EPYC).", "pydefect, finite-size charge corrections, 11 runs: 2 to 3 s each on 4 vCPUs (AMD EPYC), summing to 32 s.", "Its runs, timed or not, include those on the perfect crystal, and the semilocal search for the defect's structures."]}}